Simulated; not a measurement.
{"film": "amorphous SiOₓ with x = 1.5", "guest": "Ni", "method": "Plane-wave PAW DFT in our DFT code, at Γ, in fixed periodic cells with one added atom of the guest. Many starts were proposed by a learned potential, and r²SCAN found every structure here, with a cutoff of 330 eV, coarse grids and a held total spin. Energies are single points at those structures, with a free spin and the program's search for lower electronic states, in r²SCAN, r²SCAN+rVV10 and PBEsol at 570 eV, and in HSE06 and DD-PBE0 at 510 eV. (The cutoffs are smooth, and the program's warnings quote their upper ends, 10% higher.) Another method may prefer another site, spin or path than r²SCAN's. DD-PBE0 is PBE0 with 1/ε∞ of exact exchange, here 0.39. A full shell with a wide gap was tested for a magnetic state only in r²SCAN. There is no spin–orbit coupling, and no thermal or zero-point term. A cell's highest filled and lowest empty Kohn–Sham levels are given where they lie at the guest, shifted for its images, which can put them outside the gap.", "cells": "The film is modelled by 5 periodic cells, with no surface, which were chosen from 12 for a low energy and a wide gap. Each was built from chosen groups, with no dangling bond, by Wooten, Winer and Weaire's bond switching on our own rough springs, at a chosen 2.2 g/cm³, so its chemistry is assumed, and a deposited film has more defects. The learned potential PET-MAD-S 1.6 then relaxed each, with or without a brief anneal, and kept whichever of 60 or more local disturbances lowered it, and r²SCAN+rVV10 relaxed it to zero stress. This record uses 2 of them.", "check_against_measurements": "We found no measured energy of solution or charge level to check these against. Ten ions' bonds in silica, two silicate glasses and As₂Se₃ were a mean of 3.7% from those in X-ray absorption, and mostly too long, which missed our mark of 3%. The measured ions have compensating charges nearby, which these lack, and six are in a glass of another composition.", "known_errors": "Cells scatter by a median 0.14 eV, and in 10 trials another seed's first search moved the stablest energy by a mean of 0.15 eV (each about 6% of a typical one), and at worst by 0.65 eV. In cells four times as large, 9 energies at charge +1 moved by a mean of 0.02 eV (about 1%), 16 at +2 by 0.10 eV (2%), and 10 at higher charges by 0.25 eV (5%), and at worst by 0.53 eV. About a tenth of charged sites have a potential that is centred away from the guest, and can be further off. VASP's r²SCAN, at the same structures, differed from 21 energies of solution by a mean of 0.04 eV (1.5%). A search twice as hard found a site over 0.1 eV lower for 16 of 81 charges, and ended that much higher for 3. Real films have rarer and deeper sites, and other defects, than a few small cells do, and their density may differ.", "film_alone": {"atoms_in_a_cell": {"Si": 44, "O": 66}, "density_g_per_cm3": 2.22, "r²SCAN_permittivity_at_Γ_as_a_median_of_three_cells": {"static": 4.45, "optical": 2.58}, "gap_at_Γ_eV": {"r²SCAN": 3.25, "r²SCAN+rVV10": 3.2, "PBEsol": 2.83, "HSE06": 4.02, "DD-PBE0": 5.84}}, "definitions": "An energy of solution is that of moving one atom from its own crystal (ferromagnetic fcc Ni, relaxed in each semilocal method on a dense mesh), or from the vacuum, to the lowest site found in a cell. Any electrons go to or from the middle of that method's gap. A real contact sets another Fermi level, and each eV higher adds the charge × 1 eV, so a negative energy needn't mean that the metal dissolves. A charge is the whole cell's, and needn't be the guest's oxidation state. Its images are corrected by Kumagai and Oba's scheme. Charges from −1 to +3 were tried. A learned potential relaxed over 100 starts in a cell, in its voids and its bonds, and at each charge r²SCAN relaxed the lowest few and some others. The guest replaces no atom, so a slow reaction with the film could end lower. A charge has values only if r²SCAN leaves no loose electron, hole or spin in the film in at least half of the cells, though the film's own bonds may take up or give a pair of electrons. A level under 0 or over the gap lies in a band. Two of the film's atoms count as bonded up to 0.33 Å over their covalent radii's sum, unless both are Si, Ge, B or P and they share two or more N, O or C neighbours. A bond is listed as broken or made only if their distance also changes by over 0.5 Å, and a metal's contacts with metals, Si or Ge aren't listed.", "stablest_charge_at_mid-gap": {"r²SCAN": "0", "r²SCAN+rVV10": "0", "PBEsol": "0", "HSE06": "0", "DD-PBE0": "0"}, "its_mean_energy_of_solution_eV": {"from_its_crystal": {"r²SCAN": 1.51, "r²SCAN+rVV10": 1.52, "PBEsol": 1.36}, "from_the_free_atom": {"r²SCAN": -3.08, "r²SCAN+rVV10": -3.33, "PBEsol": -4.1, "HSE06": -1.86, "DD-PBE0": -0.9}}, "references'_moments_μB": {"the_free_atom": 2.0, "an_atom_of_its_crystal": {"r²SCAN": 0.7, "r²SCAN+rVV10": 0.7, "PBEsol": 0.6}}, "mean_charge_levels_over_the_valence_edge_eV": {"r²SCAN": {"+2/+1": -0.51, "+1/0": 0.42, "0/−1": 2.51}, "r²SCAN+rVV10": {"+2/+1": -0.51, "+1/0": 0.43, "0/−1": 2.48}, "PBEsol": {"+2/+1": -0.76, "+1/0": -0.06, "0/−1": 2.29}, "HSE06": {"+2/+1": -0.08, "+1/0": 1.21, "0/−1": 3.11}, "DD-PBE0": {"+2/+1": 0.98, "+1/0": 2.55, "0/−1": 4.17}}, "methods_agree_on": {"the_stablest_charge": true, "the_sign_from_its_crystal": true, "the_sign_from_the_free_atom": true}, "by_charge": {"0": {"mean_from_its_crystal_eV": {"r²SCAN": 1.51, "r²SCAN+rVV10": 1.52, "PBEsol": 1.36}, "mean_from_the_free_atom_eV": {"r²SCAN": -3.08, "r²SCAN+rVV10": -3.33, "PBEsol": -4.1, "HSE06": -1.86, "DD-PBE0": -0.9}, "r²SCAN_lowest_sites": {"cell 1": {"film's_bonds_changed": {"broken": {"Si–Si": 2}}, "neighbours_Å": "Si 2.17, Si 2.17, Si 2.22, Si 2.23, Si 2.26", "cell's_moment_μB": 0, "highest_filled_level": {"over_the_film's_valence_edge_eV": 0.28, "share_on_the_guest": 0.2}, "lowest_empty_level": {"over_the_film's_valence_edge_eV": 2.71, "share_on_the_guest": 0.3}}, "cell 2": {"film's_bonds_changed": {"broken": {"Si–Si": 3}}, "neighbours_Å": "Si 2.05, Si 2.06, Si 2.21, Si 2.27", "cell's_moment_μB": 0, "highest_filled_level": {"over_the_film's_valence_edge_eV": 0.21, "share_on_the_guest": 0.27}, "lowest_empty_level": {"over_the_film's_valence_edge_eV": 2.23, "share_on_the_guest": 0.25}}}}}, "charges_with_no_value": {"+3": "In r²SCAN a hole lies in the film, or in a new bond between its anions, in most or all of the cells."}, "doubts": ["Some of these results are doubtful; see the notes after them."], "notes_on_the_results": {"doubts": ["At charge +1, the cells' sites rank quite differently in PBEsol, HSE06 and DD-PBE0 than in r²SCAN, so the mean there is probably too high, and its levels unsure.", "At charge +2, the cells' sites rank quite differently in PBEsol, HSE06 and DD-PBE0 than in r²SCAN, so the mean there is probably too high, and its levels unsure."]}, "run_times": ["the guest's starting places, by geometry alone, 2 runs: 16 to 30 s each on 4 vCPUs (Intel Xeon).", "relaxations with a learned potential, and not DFT, 20 runs (111 atoms): 4 to 22 s each on one shared H100.", "relaxations at each charge, in r²SCAN at the searches' cutoff, in our DFT code, 2 runs (111 atoms): 198 to 208 s each on one H100.", "single points in r²SCAN, then r²SCAN+rVV10, then PBEsol, with the search for lower states, in our DFT code, 10 runs (110 to 111 atoms): 56 to 297 s each on 8 vCPUs (AMD EPYC, AMD EPYC 9755).", "single points in HSE06, then DD-PBE0, with the search for lower states, in our DFT code, 2 runs (110 atoms): 13 to 14 s each on one H200.", "single points in HSE06, then DD-PBE0, with the search for lower states, in our DFT code, 8 runs (111 atoms): 25 to 48 s each on one H100.", "relaxations of the film with the guest taken out, in r²SCAN at the searches' cutoff, in our DFT code, 2 runs (110 atoms): 232 to 490 s each on 4 vCPUs (AMD EPYC 9755).", "the free atom in r²SCAN, in our DFT code (1 atoms): 366 s on 8 vCPUs (AMD EPYC).", "the free atom in r²SCAN+rVV10, in our DFT code (1 atoms): 402 s on 8 vCPUs (AMD EPYC).", "the free atom in PBEsol, in our DFT code (1 atoms): 344 s on 8 vCPUs (AMD EPYC).", "the free atom in HSE06, in our DFT code (1 atoms): 171 s on 8 vCPUs (AMD EPYC).", "the free atom in DD-PBE0, in our DFT code (1 atoms): 323 s on 8 vCPUs (AMD EPYC).", "the guest's own crystal, relaxed in r²SCAN, in our DFT code (1 atoms): 9 s on 8 vCPUs (AMD EPYC).", "the guest's own crystal, relaxed in r²SCAN+rVV10, in our DFT code (1 atoms): 8 s on 8 vCPUs (AMD EPYC).", "the guest's own crystal, relaxed in PBEsol, in our DFT code (1 atoms): 8 s on 8 vCPUs (AMD EPYC)."]}